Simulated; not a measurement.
{"formula": "Li2BaGeTe4", "space_group": "I-42m", "property": "band gap", "method": {"name": "HSE06, without phonons or spin–orbit coupling, but for the values that name the coupling", "program": "dft", "known_error": "In our tests on 27 semiconductors to which it gave under 1 eV, HSE06 missed the measured gap by 0.2 eV on average."}, "notes": ["The change that spin–orbit coupling makes to the gap is from HSE06 made self-consistent with it.", "Coordinates of k are in the reciprocal axes of the conventional cell."], "values": {"band_gap_eV": 0.87, "gap_type": "direct", "valence_top_at": "zone-boundary point k = (0, 0, 1)", "conduction_bottom_at": "zone-boundary point k = (0, 0, 1)", "least_direct_gap_eV": 0.87, "band_gap_with_spin_orbit_eV": 0.88, "least_direct_gap_with_spin_orbit_eV": 0.88}, "structure": {"cell": {"a": 7.581, "c": 8.82}, "sites": [["Li", "4d", 0, 0.5, 0.25], ["Ba", "2a", 0, 0, 0], ["Ge", "2b", 0, 0, 0.5], ["Te", "8i", 0.1981, 0.1981, 0.3332]], "relaxed_in": "r²SCAN+rVV10", "starting_structure": "a calculated one, made by putting other elements into a structure from the Materials Project or the Crystallography Open Database and relaxing it with the learned potential PET-OMat"}, "ground_state": {"method": "r²SCAN+rVV10", "program": "dft", "energy_above_hull_meV_per_atom": 0, "band_gap_eV": 0.45, "band_gap_with_spin_orbit_eV": 0.47, "magnetic_order": "none"}, "run_times": {"this_property": ["HSE06 single point with band energies (8 atoms, 75 k-points, bands at 1 k-point): 13 s on 16 vCPUs (AMD EPYC).", "HSE06 single point (8 atoms, 16 k-points): 5 s on 16 vCPUs (AMD EPYC).", "HSE06+SOC single point (8 atoms, 16 k-points): 33 s on 16 vCPUs (AMD EPYC).", "Together these used 14 vCPU-minutes."]}}